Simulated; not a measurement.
{"property": "formation energy and charge levels of a defect in a 2D semiconductor or insulator", "host": "monolayer PtSe₂ (1T)", "formula": "PtSe2", "defect": "an adatom of Mg", "symbol": "Mg_ad", "series": ["Adatoms on monolayer PtSe₂, with what is put in changing", "Monolayers with Mg as an adatom, with the host changing"], "method": "Plane-wave PAW DFT in our DFT code, on a free-standing monolayer that repeats only in its plane, with no symmetry and no vibrations. r²SCAN+rVV10 made 108 rough relaxations in a cell of 36 sites at one k-point, from different sites, remade bonds, random moves and net spins, and from the lowest neutral shapes among 120 relaxations in a learned potential. The search had no starts from the learned potential PET-MAD. In 3,051 other cases its starts gave a neutral form over 0.1 eV (4% of a typical gap) below the other first starts' in 1.0%, and such a form of another defect in 2.4%. That test covered only neutral states. r²SCAN+rVV10 relaxed the lowest few at each charge in the main cell of 75 sites at Γ, and HSE06, which has no dispersion here, relaxed the lowest few of those, and each charge's shape at the next. r²SCAN+rVV10 also tried HSE06's lowest. rev-vdW-DF2 relaxed only r²SCAN+rVV10's lowest, or failing that HSE06's. Each of these three functionals has its own lattice, which is held. Forces were brought under 0.025 eV/Å. The charges from −2 to +2 were tried. The screened hybrid is a single point on HSE06's structure. It is r²SCAN with a share of exact exchange that follows the sheet's calculated screening, from 6% at short range to 100% at long range. Spin–orbit coupling is only in the values that name it, which are single points with any moment along the normal. Each listed charge's lowest state in the main cell was tested by our DFT code's search for lower electronic states. A charged cell is corrected to a lone defect by our own form of the dielectric-slab correction (after Komsa and others, Phys. Rev. X 4, 031044), with r²SCAN+rVV10's static polarisabilities and the far atoms' potentials.", "lab_check_and_known_error": "This kind missed its lab check for levels, sites and ionisation energies, and passed it for the type of doping. The levels were measured by tunnelling in Mo and W dichalcogenides on substrates, while these sheets are free, and are themselves uncertain by 0.1 to 0.35 eV. With spin–orbit shifts added, HSE06's one-electron levels missed 21 measured depths by 0.30 eV on average (14% of the gap, against a mark of 10%), mostly by being shallower, and ordered 87% of clearly different pairs rightly. Its charge transition levels missed 12 by 0.29 eV (15%), the screened hybrid's by 0.27 (14%), and both ordered only 55% rightly. HSE06 had the measured type of doping in 24 of 26 cases, and the site, shape or spin in 10 of 14, some of them measured on thicker crystals, and two hosts' ionisation energies missed by 3% on average. Before doubtful measurements were set aside those were 25 of 29, 10 of 15 and, for three hosts, 6%. No formation energy was checked against a measurement. In r²SCAN+rVV10, and mostly in Mo and W dichalcogenides, a cell about twice as large moved formation energies and levels by 0.02 eV on average (under 1% of the mean energy or gap), though a shallow carrier's can move by 0.2. In that functional VASP repeated 49 formation energies to 0.02 eV on average (0.7% of their mean size), and 99 levels to under 0.01 eV (0.3% of the gap). In 59 cases from across this kind, a search with three times the starts found an HSE06 state that was over 0.1 eV lower (4% of a typical gap) at 10 of 195 charges, by up to 0.85 eV, though at none in a Mo or W dichalcogenide.", "definitions": "A defect counts as named while its guests stay near their sites and no other atom leaves its own by most of a bond. Other defects of the same atoms, such as swaps, weren't searched in full. Charge transition levels are thermodynamic, between the lowest shapes and spins found at each charge, and include the weakly screened energy of charging a sheet in vacuum. Of the band gaps, only the screened hybrid's and G₀W₀'s have that energy too, so a level just beyond another method's edge (a negative depth) can be inside a free sheet's gap. The screened hybrid's depths can be a few tenths of an eV too large, as its gap is mostly wider than G₀W₀'s and lacks spin–orbit coupling. A substrate or a dielectric would narrow the gap, and make donors and acceptors shallower. A carrier spreads over the cell if its mean weight on the outer half of the atoms is over 60% of that on all. A charge that is only such a carrier isn't counted, and a method that doesn't hold a charge has no value for its levels. A defect that is positive at mid-gap acts as a donor, and one that is negative as an acceptor, while a neutral one may still be a deep trap. There two charges are given where a level lies within 0.1 eV, and a neutral defect's spread carrier counts as given up. The screening length is 2π times the in-plane polarisability. One-electron levels are Kohn–Sham eigenvalues above that method's valence band, aligned by the far atoms with no charge correction. They're among the ten bands on either side of the last filled one, less those that spread over the cell. Without spin or spin–orbit coupling each holds two electrons. HSE06's solid reservoirs have r²SCAN+rVV10's cells, which are scaled to its own minimum unless they hold layers, chains or molecules. In a limit that is rich in one of the host's elements, the monolayer sets the other's, and no further compound is considered. A method in which the monolayer is unstable against its elements has no such limits. Heights count from the bent sheet, and nearest atoms are in Å from the defect's middle, with z along the normal. Moments are Hirshfeld's. A small v is a vacancy.", "notes": ["HSE06 suits metals poorly, so its formation energies that rest on metallic Pt are less sure, though the levels don't rest on that. In HSE06, r²SCAN+rVV10 and rev-vdW-DF2 that metal has a cohesion of about 4.9, 6.1 and 5.9 eV an atom.", "In HSE06 and r²SCAN+rVV10 neutral Mg_ad is metastable, since the same atoms are lower as another defect, which is described at the end. No barrier between them was calculated, and no other neutral value is of that form.", "Mg_ad(+1) is counted, in r²SCAN+rVV10 and the runs that start from it, with another shape. There: One Mg lies 1.48 Å beyond the sheet's outer plane of atoms, in line with a site of Se on the sheet's far side along the normal, with 3 Se at 2.58 Å.", "Mg_ad(-1) is counted, in r²SCAN+rVV10 and the runs that start from it, with another shape. There: One Mg lies 1.01 Å beyond the sheet's outer plane of atoms, with 3 Se at 2.48 and 2.63 (×2) Å and 1 Pt at 2.54 Å. Of the host's atoms, these have drawn apart: Pt–Se from 2.51 to 3.64 Å. The sheet bends by 0.2 Å across the cell.", "In HSE06 the level to the charge -2 lies well inside the conduction band, and isn't listed.", "In HSE06 the charge +2 is stable over less than 0.15 eV, which is within the method's error."], "host_values": {"lattice_constants_Å": {"HSE06": [3.692], "r²SCAN+rVV10": [3.684], "rev-vdW-DF2": [3.719]}, "bonds_in_HSE06_Å": {"Pt–Se": [2.5]}, "band_gap_eV": {"HSE06": 1.98, "screened hybrid": 2.47, "r²SCAN+rVV10": 1.57, "rev-vdW-DF2": 1.3, "r²SCAN+rVV10 with spin–orbit coupling": 1.4, "G₀W₀ from r²SCAN, on HSE06's structure": 2.35}, "valence_band_from_the_vacuum_eV": {"HSE06": -6.13, "screened hybrid": -6.44, "r²SCAN+rVV10": -5.95, "rev-vdW-DF2": -5.86, "r²SCAN+rVV10 with spin–orbit coupling": -5.75}, "static_screening_length_in_r²SCAN+rVV10_Å": 45.9, "formation_energy_eV_per_formula_unit": {"HSE06": -1.55, "r²SCAN+rVV10": -1.06, "rev-vdW-DF2": -0.88}}, "formation_energy_when_neutral_eV": {"caution": "Some of these results are doubtful; see the notes after them.", "from hcp Mg": {"HSE06": 0.49, "r²SCAN+rVV10": 0.51, "rev-vdW-DF2": 0.45}, "notes_on_the_results": {"caution": ["At the charge 0 the same atoms were 0.6 eV lower as another defect, in HSE06, which isn't counted."]}}, "energy_released_as_the_free_neutral_atom_joins_the_sheet_eV": {"HSE06": 1.03, "r²SCAN+rVV10": 1.31, "rev-vdW-DF2": 0.92}, "charge_with_the_Fermi_level_at_mid_gap": {"HSE06": "0", "screened hybrid": "0", "r²SCAN+rVV10": "0", "rev-vdW-DF2": "0"}, "charges_stable_within_the_gap": {"HSE06": [2, 1, 0, -1], "screened hybrid": [2, 1, 0, -1]}, "charge_transition_levels": [{"transition": "(+2/+1)", "caution": "Some of these results are doubtful; see the notes after them.", "from_the_vacuum_eV": {"HSE06": -6.06, "screened hybrid": -6.11, "r²SCAN+rVV10": -6.08, "rev-vdW-DF2": -6.19, "r²SCAN+rVV10 with spin–orbit coupling": -6.07}, "above_the_valence_band_eV": {"HSE06": 0.07, "screened hybrid": 0.34, "r²SCAN+rVV10": -0.13, "rev-vdW-DF2": -0.32, "r²SCAN+rVV10 with spin–orbit coupling": -0.32}, "below_the_conduction_band_eV": {"HSE06": 1.91, "screened hybrid": 2.14, "r²SCAN+rVV10": 1.7, "rev-vdW-DF2": 1.63, "r²SCAN+rVV10 with spin–orbit coupling": 1.72}, "notes_on_the_results": {"caution": ["At the charge +1, r²SCAN+rVV10 has another shape or spin than HSE06, and rev-vdW-DF2 starts from that."]}}, {"transition": "(+1/0)", "caution": "Some of these results are doubtful; see the notes after them.", "from_the_vacuum_eV": {"HSE06": -5.42, "screened hybrid": -5.4, "r²SCAN+rVV10": -5.36, "rev-vdW-DF2": -5.35, "r²SCAN+rVV10 with spin–orbit coupling": -5.35}, "above_the_valence_band_eV": {"HSE06": 0.71, "screened hybrid": 1.05, "r²SCAN+rVV10": 0.59, "rev-vdW-DF2": 0.51, "r²SCAN+rVV10 with spin–orbit coupling": 0.4}, "below_the_conduction_band_eV": {"HSE06": 1.26, "screened hybrid": 1.43, "r²SCAN+rVV10": 0.98, "rev-vdW-DF2": 0.79, "r²SCAN+rVV10 with spin–orbit coupling": 1.0}, "notes_on_the_results": {"caution": ["At the charge +1, r²SCAN+rVV10 has another shape or spin than HSE06, and rev-vdW-DF2 starts from that. At the charge 0 the same atoms were 0.6 eV lower as another defect, in HSE06, which isn't counted."]}}, {"transition": "(0/-1)", "caution": "Some of these results are doubtful; see the notes after them.", "from_the_vacuum_eV": {"HSE06": -4.31, "screened hybrid": -4.34, "r²SCAN+rVV10": -4.23, "rev-vdW-DF2": -4.38, "r²SCAN+rVV10 with spin–orbit coupling": -4.2}, "above_the_valence_band_eV": {"HSE06": 1.83, "screened hybrid": 2.1, "r²SCAN+rVV10": 1.72, "rev-vdW-DF2": 1.49, "r²SCAN+rVV10 with spin–orbit coupling": 1.55}, "below_the_conduction_band_eV": {"HSE06": 0.15, "screened hybrid": 0.37, "r²SCAN+rVV10": -0.15, "rev-vdW-DF2": -0.18, "r²SCAN+rVV10 with spin–orbit coupling": -0.15}, "notes_on_the_results": {"caution": ["The defect overlaps its images, so this value depends on the cell's size. In r²SCAN+rVV10 it moves by +0.16 eV from Γ to the zone's boundary. At the charge -1, r²SCAN+rVV10 has another shape or spin than HSE06, and rev-vdW-DF2 starts from that. At the charge -1 the carrier is lower when spread over the cell in r²SCAN+rVV10, where a higher state that holds it is counted. At the charge 0 the same atoms were 0.6 eV lower as another defect, in HSE06, which isn't counted."]}}], "agreement_of_the_methods": "HSE06, r²SCAN+rVV10 and rev-vdW-DF2 agree on the sign of the formation energy from the elements, and span 0.06 eV, or 12% of the largest. HSE06, screened hybrid, r²SCAN+rVV10 and rev-vdW-DF2 agree on its charge at mid-gap. From the vacuum, the 4 functionals' (+2/+1) levels span 0.13 eV, or 7% of HSE06's gap. From the vacuum, the 4 functionals' (+1/0) levels span 0.07 eV, or 4% of HSE06's gap. From the vacuum, the 4 functionals' (0/-1) levels span 0.15 eV, or 8% of HSE06's gap.", "states": [{"charge": 2, "method": "HSE06", "net_spin_μB": 0, "structure": "One Mg lies 1.47 Å beyond the sheet's outer plane of atoms, in line with a site of Pt along the normal, with 3 Se at 2.57 Å and 1 Pt at 2.81 Å.", "Bader_charges_e": ["Mg +1.61"], "one_electron_levels_in_the_gap_eV": {"HSE06": ["1.39: empty, 47% on Se, 29% on Pt, 24% on Mg", "1.81 (×2): empty, 61% on Se, 36% on Pt", "1.89 (×2): empty, 61% on Se, 38% on Pt"], "r²SCAN+rVV10 with spin–orbit coupling": ["0.88 (×2): empty", "1.14 (×2): empty", "1.17 (×2): empty", "1.25 (×4): empty"]}, "charge_correction_eV": 3.37, "nearest_atoms": ["Mg 0.00 0.00 2.83", "Se 0.00 2.14 1.40", "Se 1.85 -1.07 1.40", "Se -1.85 -1.07 1.40", "Pt 0.00 0.00 0.02"], "next_states_found": [{"higher_by_eV": {"HSE06": 0.11}, "net_spin_μB": 0, "structure": "One Mg lies 1.46 Å beyond the sheet's outer plane of atoms, in line with a site of Se on the sheet's far side along the normal, with 3 Se at 2.55 Å."}]}, {"charge": 1, "method": "HSE06", "net_spin_μB": 1, "structure": "One Mg lies 1.14 Å beyond the sheet's outer plane of atoms, in a hollow, with 3 Se at 2.49 and 2.59 (×2) Å and 1 Pt at 2.64 Å. Of the host's atoms, these have drawn apart: Pt–Se from 2.50 to 3.45 Å.", "largest_moments_μB": ["Se 0.39", "Pt 0.34", "Se 0.05"], "Bader_charges_e": ["Mg +1.60"], "one_electron_levels_in_the_gap_eV": {"HSE06": ["0.21: up, filled, 69% on Se, 30% on Pt", "1.69: up, empty, 51% on Se, 34% on Pt, 14% on Mg", "1.48: down, empty, 59% on Se, 39% on Pt", "1.70: down, empty, 51% on Se, 35% on Pt, 14% on Mg"], "r²SCAN+rVV10 with spin–orbit coupling": ["0.54: filled", "0.89: empty", "1.31: empty"]}, "charge_correction_eV": 0.87, "nearest_atoms": ["Mg 0.00 0.00 2.46", "Se 2.09 -1.21 1.88", "Se -0.30 2.29 1.28", "Se -2.13 -0.88 1.28", "Pt -0.33 0.19 -0.15"], "next_states_found": [{"higher_by_eV": {"HSE06": 0.06}, "net_spin_μB": 1, "structure": "One Mg lies 1.51 Å beyond the sheet's outer plane of atoms, in line with a site of Se on the sheet's far side along the normal, with 3 Se at 2.60 Å."}, {"higher_by_eV": {"HSE06": 0.07}, "net_spin_μB": 1, "structure": "One Mg lies 1.66 Å beyond the sheet's outer plane of atoms, in line with a site of Pt along the normal, with 3 Se at 2.69 Å and 1 Pt at 2.96 Å."}]}, {"charge": 0, "method": "HSE06", "net_spin_μB": 0, "structure": "One Mg lies 0.90 Å beyond the sheet's outer plane of atoms, with 3 Se at 2.45 and 2.62 (×2) Å and 1 Pt at 2.49 Å. Of the host's atoms, these have drawn apart: Pt–Se from 2.50 to 3.72 Å. The sheet bends by 0.2 Å across the cell.", "Bader_charges_e": ["Mg +1.59"], "one_electron_levels_in_the_gap_eV": {"HSE06": ["0.71: filled, 68% on Se, 30% on Pt", "1.81: empty, 53% on Se, 36% on Pt, 11% on Mg"], "r²SCAN+rVV10 with spin–orbit coupling": ["0.63 (×2): filled", "1.24 (×2): empty"]}, "nearest_atoms": ["Mg 0.00 0.00 2.22", "Se 2.11 -1.22 1.96", "Pt -0.51 0.30 -0.20", "Se -0.47 2.38 1.23", "Se -2.30 -0.78 1.23"], "next_states_found": [{"higher_by_eV": {"HSE06": 0.15}, "net_spin_μB": 0, "structure": "One Se lies 0.59 Å outwards and 0.97 Å sideways from a site of Se, with 1 Mg at 2.41 Å and 2 Pt at 2.52 and 2.58 Å. From it, that site's other neighbours are 1 Pt at 3.81 Å. One Mg lies 0.48 Å beyond the sheet's outer plane of atoms, in a hollow, with 4 Se at 2.41, 2.52, 2.71 and 2.97 Å and 3 Pt at 2.52, 2.84 and 3.21 Å. The sheet bends by 0.2 Å across the cell."}, {"higher_by_eV": {"HSE06": 0.27}, "net_spin_μB": 0, "structure": "One Mg lies 1.56 Å beyond the sheet's outer plane of atoms, in line with a site of Se on the sheet's far side along the normal, with 3 Se at 2.63 Å."}]}, {"charge": -1, "method": "HSE06", "net_spin_μB": 1, "structure": "One Se lies 0.59 Å outwards and 0.95 Å sideways from a site of Se, with 1 Mg at 2.42 Å and 2 Pt at 2.50 and 2.57 Å. From it, that site's other neighbours are 1 Pt at 3.78 Å. One Mg lies 0.63 Å beyond the sheet's outer plane of atoms, in a hollow, with 4 Se at 2.42, 2.55 (×2) and 3.11 Å and 2 Pt at 2.54 and 2.94 Å. Of the host's atoms, these have drawn apart: Pt–Se from 2.50 to 2.98 Å. The sheet bends by 0.3 Å across the cell.", "largest_moments_μB": ["Pt 0.37", "Se 0.32", "Se 0.05"], "Bader_charges_e": ["Se -0.59", "Mg +1.59"], "one_electron_levels_in_the_gap_eV": {"HSE06": ["0.66: up, filled, 68% on Se, 28% on Pt", "0.68: down, filled, 70% on Se, 27% on Pt"], "r²SCAN+rVV10 with spin–orbit coupling": ["0.70 (×2): filled", "1.11: filled", "1.30: empty"]}, "charge_correction_eV": 0.67, "nearest_atoms": ["Se 1.21 0.02 2.12", "Mg -1.21 -0.02 2.15", "Pt 0.44 -1.77 0.45", "Pt 2.27 1.41 0.33", "Pt -1.66 1.53 0.18", "Se -3.60 0.50 1.44", "Se -1.56 -2.54 1.84", "Se -1.39 -0.66 -0.89", "Se 0.33 2.37 -0.93", "Se 4.23 0.37 1.48", "Se 2.18 -0.72 -0.98", "Se 2.33 -2.95 1.55", "Pt -3.36 -1.70 0.25", "Se 2.20 3.62 1.50", "Se -1.64 3.66 1.38"], "next_states_found": [{"higher_by_eV": {"HSE06": 0.21}, "net_spin_μB": 1, "structure": "One Mg lies 1.01 Å beyond the sheet's outer plane of atoms, with 3 Se at 2.48 and 2.65 (×2) Å and 1 Pt at 2.53 Å. Of the host's atoms, these have drawn apart: Pt–Se from 2.50 to 3.64 Å. The sheet bends by 0.2 Å across the cell."}]}], "lowest_neutral_shapes_of_the_search": [{"method": "r²SCAN+rVV10, roughly, in the small cell", "above_the_lowest_eV": 0.0, "net_spin_μB": 0, "structure": "One Mg lies 0.91 Å beyond the sheet's outer plane of atoms, in a hollow, with 3 Se at 2.45 and 2.59 (×2) Å and 1 Pt at 2.52 Å. Of the host's atoms, these have drawn apart: Pt–Se from 2.51 to 3.72 Å."}, {"method": "r²SCAN+rVV10, roughly, in the small cell", "above_the_lowest_eV": 0.19, "net_spin_μB": 0, "structure": "One Se lies 0.56 Å outwards and 0.93 Å sideways from a site of Se, with 1 Mg at 2.40 Å and 2 Pt at 2.52 and 2.61 Å. From it, that site's other neighbours are 1 Pt at 3.78 Å. One Mg lies 0.43 Å beyond the sheet's outer plane of atoms, in a hollow, with 4 Se at 2.40, 2.48, 2.66 and 2.96 Å and 3 Pt at 2.55, 2.80 and 3.13 Å."}, {"method": "r²SCAN+rVV10, roughly, in the small cell", "above_the_lowest_eV": 0.24, "net_spin_μB": 0, "structure": "One Mg lies 1.51 Å beyond the sheet's outer plane of atoms, in line with a site of Se on the sheet's far side along the normal, with 3 Se at 2.59 and 2.61 (×2) Å."}, {"method": "r²SCAN+rVV10, roughly, in the small cell", "above_the_lowest_eV": 0.3, "net_spin_μB": 0, "structure": "One Mg lies 1.60 Å beyond the sheet's outer plane of atoms, in line with a site of Pt along the normal, with 3 Se at 2.66 Å and 1 Pt at 2.91 Å."}], "the_same_neutral_atoms_as_another_defect": {"lower_by_eV": {"HSE06": 0.57, "r²SCAN+rVV10": 0.7}, "method": "HSE06", "net_spin_μB": 0, "structure": "One Pt lies 1.50 Å along the normal and 0.29 Å sideways from a site of Pt, with 3 Se at 2.37 (×2) and 2.40 Å and 1 Mg at 2.57 Å. From it, that site's other neighbours are 3 Se at 3.70 and 4.06 (×2) Å. One Mg lies 1.05 Å along the normal from a site of Pt, with 3 Se at 2.54 Å and 1 Pt at 2.57 Å."}, "run_times": ["r²SCAN+rVV10 single point in our DFT code (36 atoms): 16 s on 4 vCPUs (AMD EPYC).", "r²SCAN+rVV10 rough relaxations of the search, up to eight in turn, in our DFT code, 17 runs (37 atoms): 74 to 1,624 s each on 4 vCPUs (AMD EPYC 9755).", "relaxations with a learned potential, and not DFT (37 atoms): 8 s on one shared H100.", "r²SCAN+rVV10 single point in our DFT code, 7 runs (75 to 76 atoms): 33 to 192 s each on 16 vCPUs (AMD EPYC, AMD EPYC 9755).", "r²SCAN+rVV10 relaxation in our DFT code, 18 runs (76 atoms): 90 to 926 s each on 16 vCPUs (AMD EPYC 9755, Intel Xeon 6975P-C, Intel Xeon Platinum 8259CL, Intel Xeon Platinum 8488C).", "HSE06 single point in our DFT code (75 atoms): 15 s on one H200.", "HSE06 relaxation in our DFT code, 21 runs (76 atoms): 11 to 26 s each on one H100.", "r²SCAN+rVV10 search for a lower electronic state in our DFT code, 9 runs (76 atoms): 298 to 695 s each on 16 vCPUs (AMD EPYC 9755, Intel Xeon 6975P-C).", "HSE06 search for a lower electronic state in our DFT code, 7 runs (76 atoms): 23 to 49 s each on one H100.", "screened hybrid single point in our DFT code (75 atoms): 23 s on one H200.", "screened hybrid single point with a search for a lower electronic state in our DFT code, 5 runs (76 atoms): 44 to 88 s each on one H100.", "rev-vdW-DF2 single point in our DFT code (75 atoms): 21 s on 16 vCPUs (AMD EPYC).", "rev-vdW-DF2 relaxation with a search for a lower electronic state in our DFT code, 5 runs (76 atoms): 74 to 228 s each on 16 vCPUs (AMD EPYC 9755, Intel Xeon 6975P-C).", "r²SCAN+rVV10 spin–orbit single point in our DFT code (75 atoms): 12 s on one H100.", "r²SCAN+rVV10 spin–orbit single point with a search for a lower electronic state in our DFT code, 5 runs (76 atoms): 20 to 34 s each on one H100."]}